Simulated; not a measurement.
{"material": "amorphous Sn₅₈Zn₂₇W₁₅ oxide", "family": "amorphous oxide semiconductors", "design": {"base": "Sn", "second": "Zn", "second_percent": 27, "third": "W", "third_percent": 15, "fourth": null, "fourth_percent": 0}, "nominal_atomic_percent": {"O": 65.28, "Sn": 20.14, "W": 5.21, "Zn": 9.38}, "method": "One cell of this glass, which learned potentials quenched from the melt and DFT then relaxed. One cell's values scatter about the glass's. Springs kept the hot anions from pairing. So fast a quench leaves more disorder than a real glass has, and the composition may really crystallise or unmix. VASP then calculated the cells in r²SCAN+rVV10 at one k-point, without spin. A cell counts as relaxed if no force is over 0.15 eV/Å. A learned potential proposes how the ions follow a strain or a field, and directions in which it slides are pinned. That can leave one cell's modulus a fifth too high. The moduli are Voigt's averages, an upper bound. Neighbours are counted within 1.32 times the cation's usual distance to its three nearest anions, and their means are over the cations. The mean bond length averages each kind of bond's median. The formation energy is from the elements' crystals and molecules, whose runs had their own cutoff and k-meshes, with no correction. The electrons' responses are plain r²SCAN's. The spectrum is of independent electrons on a finer mesh, with the empty bands raised by HSE06's shift. Tauc's line is fitted where α is 30,000 to 200,000 per cm, and no gap is given where it ends well below the cells' lowest transitions. The index is at 633 nm, from ε∞ in a finite field, with that spectrum's dispersion.", "check_against_measurements": {"summary": "Against measurements on dense films and bulk glasses of oxides and oxynitrides, this method's mean error, and its root-mean-square error in a change, were: density 1% low and 5% (45 cases); Young's modulus 18% low and 21% (29 cases); index 1% high and 3% (34 cases); dielectric constant κ 3% low and 37% (76 cases); Tauc gap 13% low and 23% (31 cases, and 1 with no value). Over amorphous materials of all sorts, they were 1% high and 2% for 50 bond lengths, and 1% high and 13% for 53 coordination numbers. No formation energy or thermal conductivity was compared.", "properties": {"density": {"bar": "met", "least_change_taken_as_resolved": "12%"}, "Young's modulus": {"bar": "missed, with an error in a change of 21% (23% among films), against a bar of 11% and 64% for predicting no change", "least_change_taken_as_resolved": "26%"}, "refractive index": {"bar": "missed, with an error in a change of 4.1% among films, against a bar of 3.5% and 19% for predicting no change", "least_change_taken_as_resolved": "7%"}, "dielectric constant κ": {"bar": "missed, with an error in a change of 37% (45% among films), against a bar of 15% and 90% for predicting no change", "least_change_taken_as_resolved": "57%"}, "mean bond length": {"bar": "missed, with an error in a change of 2.7% among films, against a bar of 2% and 22% for predicting no change", "least_change_taken_as_resolved": "4%"}, "mean coordination number": {"bar": "missed, with an error in a change of 13% (15% among films), against a bar of 10% and 69% for predicting no change", "least_change_taken_as_resolved": "17%"}}}, "atoms_in_the_cell": {"O": 65, "Sn": 20, "W": 5, "Zn": 10}, "density_g_per_cm3": 6.39, "youngs_modulus_gpa": 107.359, "mean_coordination": 5.4, "mean_bond_length_angstrom": 2.016, "formation_energy_ev_per_atom": -1.804, "bulk_modulus_gpa": 81.272, "shear_modulus_gpa": 41.943, "failures": [], "structure_from_the_learned_potential": {"cubic_cell_side_angstrom": 10.935, "positions_angstrom": {"O": [[4.095, 3.544, 6.263], [0.1, 10.644, 1.292], [9.491, 0.701, 9.641], [6.84, 4.545, 7.96], [0.812, 3.801, 5.455], [0.87, 2.474, 8.927], [4.093, 0.474, 4.815], [10.428, 3.01, 0.512], [4.297, 4.285, 1.093], [3.628, 0.155, 9.117], [7.581, 7.115, 8.33], [8.879, 5.176, 2.61], [2.681, 3.218, 3.139], [2.357, 1.953, 0.727], [7.019, 9.928, 3.112], [6.879, 3.276, 5.765], [6.158, 5.001, 3.133], [3.987, 10.721, 2.186], [3.566, 5.502, 3.792], [1.687, 7.402, 9.45], [0.258, 5.023, 7.933], [7.137, 1.903, 8.833], [7.971, 2.899, 3.467], [9.628, 1.962, 6.703], [9.705, 8.424, 9.701], [9.306, 4.606, 5.808], [5.246, 8.851, 6.135], [6.701, 0.659, 4.951], [3.68, 7.125, 0.878], [9.721, 0.433, 4.057], [8.15, 1.436, 1.445], [6.367, 10.409, 9.224], [2.063, 8.921, 2.789], [10.601, 2.847, 3.052], [4.229, 8.071, 8.966], [1.632, 4.371, 10.775], [4.717, 8.454, 3.345], [0.992, 10.589, 9.473], [5.065, 2.658, 3.514], [10.706, 6.448, 4.292], [1.829, 6.089, 6.078], [5.597, 5.481, 9.844], [1.381, 0.803, 3.709], [7.464, 6.502, 5.098], [2.795, 9.543, 0.251], [5.772, 1.378, 10.842], [2.306, 8.833, 7.226], [3.106, 5.275, 8.654], [10.267, 9.997, 7.355], [10.188, 7.096, 6.714], [9.778, 5.669, 10.515], [4.467, 2.862, 9.24], [0.632, 5.197, 2.101], [5.294, 1.159, 7.22], [5.525, 8.927, 0.846], [7.978, 8.79, 6.26], [8.273, 9.949, 0.493], [10.872, 9.0, 4.649], [1.012, 0.805, 6.37], [9.021, 3.926, 8.881], [7.495, 3.984, 0.305], [4.809, 6.248, 6.864], [8.781, 7.79, 2.822], [0.024, 7.66, 1.422], [7.205, 7.024, 0.237]], "Sn": [[0.354, 10.135, 3.131], [8.06, 2.989, 7.416], [2.969, 6.955, 7.545], [1.19, 3.242, 1.746], [7.783, 5.451, 9.768], [7.708, 0.706, 10.503], [9.148, 8.459, 7.856], [10.84, 0.869, 8.102], [7.92, 0.83, 3.381], [8.862, 3.329, 1.689], [10.807, 4.041, 9.737], [5.45, 9.942, 4.542], [7.696, 4.659, 4.449], [7.407, 8.585, 1.577], [5.241, 2.054, 5.45], [6.475, 7.381, 6.585], [4.839, 4.487, 7.996], [5.266, 7.342, 10.55], [0.066, 1.92, 4.908], [2.542, 9.32, 9.215]], "W": [[4.502, 4.315, 2.866], [10.928, 5.461, 6.258], [10.337, 6.401, 2.558], [5.269, 0.868, 8.982], [3.633, 8.993, 1.929]], "Zn": [[2.613, 6.0, 10.602], [0.018, 7.208, 10.409], [10.151, 10.015, 10.651], [0.897, 9.714, 6.172], [5.655, 3.375, 10.921], [9.068, 8.143, 4.782], [2.601, 2.785, 9.863], [3.202, 1.265, 3.206], [1.694, 0.262, 0.345], [2.66, 4.392, 5.176]]}}, "structure_relaxed_by_dft": {"cubic_cell_side_angstrom": 10.902, "positions_angstrom": {"O": [[4.058, 3.527, 6.243], [0.075, 10.625, 1.283], [9.469, 0.702, 9.603], [6.834, 4.564, 7.925], [0.787, 3.798, 5.447], [0.884, 2.466, 8.886], [4.05, 0.462, 4.776], [10.4, 2.983, 0.507], [4.265, 4.294, 1.073], [3.634, 0.146, 9.125], [7.518, 7.124, 8.342], [8.848, 5.173, 2.605], [2.674, 3.223, 3.141], [2.373, 1.931, 0.754], [7.009, 9.893, 3.114], [6.808, 3.282, 5.748], [6.124, 4.991, 3.129], [4.053, 10.68, 2.167], [3.528, 5.521, 3.764], [1.709, 7.377, 9.427], [0.246, 5.028, 7.929], [7.117, 1.897, 8.773], [7.974, 2.89, 3.495], [9.598, 1.948, 6.67], [9.683, 8.376, 9.674], [9.235, 4.579, 5.845], [5.178, 8.823, 6.114], [6.662, 0.653, 4.952], [3.71, 7.099, 0.876], [9.69, 0.422, 4.047], [8.118, 1.429, 1.461], [6.382, 10.344, 9.155], [2.097, 8.918, 2.817], [10.577, 2.843, 3.045], [4.242, 8.058, 8.918], [1.643, 4.343, 10.751], [4.763, 8.384, 3.301], [0.997, 10.559, 9.438], [5.052, 2.645, 3.472], [10.664, 6.386, 4.308], [1.811, 6.081, 6.066], [5.581, 5.456, 9.825], [1.378, 0.798, 3.669], [7.424, 6.506, 5.087], [2.768, 9.494, 0.262], [5.767, 1.355, 10.81], [2.306, 8.815, 7.199], [3.1, 5.246, 8.633], [10.228, 9.968, 7.323], [10.127, 7.09, 6.71], [9.754, 5.645, 10.526], [4.472, 2.841, 9.207], [0.631, 5.196, 2.087], [5.242, 1.129, 7.178], [5.521, 8.93, 0.799], [7.91, 8.802, 6.257], [8.239, 9.916, 0.47], [10.833, 8.952, 4.629], [1.032, 0.8, 6.341], [8.991, 3.899, 8.877], [7.476, 3.954, 0.316], [4.778, 6.221, 6.829], [8.76, 7.779, 2.822], [0.042, 7.672, 1.441], [7.197, 6.986, 0.268]], "Sn": [[0.357, 10.083, 3.109], [8.049, 3.015, 7.364], [2.951, 6.929, 7.53], [1.191, 3.244, 1.736], [7.766, 5.428, 9.762], [7.701, 0.725, 10.476], [9.088, 8.455, 7.843], [10.813, 0.868, 8.065], [7.887, 0.833, 3.395], [8.848, 3.316, 1.703], [10.784, 4.025, 9.711], [5.412, 9.902, 4.515], [7.654, 4.657, 4.443], [7.378, 8.566, 1.576], [5.189, 2.043, 5.415], [6.429, 7.374, 6.579], [4.832, 4.462, 7.962], [5.286, 7.336, 10.487], [0.075, 1.908, 4.888], [2.547, 9.299, 9.181]], "W": [[4.457, 4.315, 2.852], [10.875, 5.459, 6.243], [10.303, 6.401, 2.563], [5.286, 0.845, 8.94], [3.649, 8.951, 1.909]], "Zn": [[2.654, 5.953, 10.579], [0.044, 7.177, 10.395], [10.127, 9.97, 10.612], [0.897, 9.675, 6.144], [5.634, 3.361, 10.897], [9.003, 8.173, 4.774], [2.613, 2.747, 9.825], [3.201, 1.254, 3.128], [1.68, 0.259, 0.346], [2.639, 4.398, 5.167]]}}, "run_times": ["melt and quench on the learned potential PET-MAD-S 1.6 (with VASP's single points, to correct its pressure), 6 runs (98 to 102 atoms): 2,111 to 4,814 s each on 16 vCPUs (AMD EPYC, Intel Xeon).", "r²SCAN+rVV10 relaxation in VASP, 6 runs (98 to 102 atoms): 1,908 to 4,159 s each on 16 vCPUs (AMD EPYC, Intel Xeon).", "r²SCAN response to a field in VASP, 4 runs (98 to 102 atoms): 1,482 to 4,290 s each on 16 vCPUs (AMD EPYC, Intel Xeon).", "r²SCAN+rVV10 force constants in VASP, 4 runs (98 to 102 atoms): 1,193 to 1,693 s each on 16 vCPUs (Intel Xeon).", "r²SCAN+rVV10 elastic constants in VASP, 6 runs (98 to 102 atoms): 2,377 to 3,767 s each on 16 vCPUs (AMD EPYC, Intel Xeon).", "HSE06 levels in VASP, 4 runs (98 to 102 atoms): 306 to 467 s each on 16 vCPUs (AMD EPYC, Intel Xeon).", "r²SCAN optical spectrum in VASP, 4 runs (98 to 102 atoms): 1,753 to 2,243 s each on 16 vCPUs (AMD EPYC)."]}